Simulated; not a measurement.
{"formula": "Sr2LaY", "space_group": "P4mm", "property": "a calculation that gave no result", "of": {"calculation": "magnetocrystalline anisotropy", "settings": {"functional": "r2SCAN", "self-consistent": false}}, "method": {"name": "magnetocrystalline anisotropy, for the crystal as relaxed in r²SCAN", "program": "dft"}, "notes": ["The remaining notes are on the crystal's structure and ground state.", "r²SCAN can give a metal moments that are too large, or that the real one lacks, and can choose the wrong order."], "structure": {"cell": {"a": 3.916, "c": 11.718}, "sites": [["Sr", "1a", 0, 0, 0], ["Sr", "1b", 0.5, 0.5, 0.2942], ["La", "1a", 0, 0, 0.5511], ["Y", "1b", 0.5, 0.5, 0.7512]], "relaxed_in": "r²SCAN", "starting_structure": "a calculated one from the Alexandria database"}, "ground_state": {"method": "r²SCAN", "program": "dft", "energy_above_hull_meV_per_atom": 99, "magnetic_order": "ferromagnetic"}, "notes_on_the_results": {"notes": ["The anisotropy is not settled, since the spins' response to spin–orbit coupling could not be solved."]}, "run_times": {"this_calculation": ["r²SCAN single point with force-theorem magnetic anisotropy, stopped by an error, 2 runs (4 atoms, 200 k-points, spin-polarised): 53 to 54 s each on 16 vCPUs."]}}